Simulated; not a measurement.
{"formula": "BPSe4", "space_group": "P222", "property": "effective masses", "method": {"name": "r²SCAN+rVV10 without spin–orbit coupling or phonons, as the bare bands' conductivity masses, averaged over each edge's carriers at 300 K", "program": "The DFT code and BoltzTraP2 26.3.1", "known_error": "In our tests against HSE06 with spin–orbit coupling, r²SCAN's mean masses were 8% off for the electrons of 12 semiconductors and 13% off for the holes of nine, which were mostly too light."}, "notes": ["A carrier's mass is the harmonic mean over directions.", "The distance to the next band is the least at one k-point, among the states within 0.1 eV of the edge.", "Coordinates of k are in the reciprocal axes of the conventional cell.", "The remaining notes are on the crystal's structure and ground state.", "The gap in r²SCAN+rVV10 is typically 20 to 30% too narrow, by our tests."], "values": {"electron_mass_mₑ": 1.4, "electron_masses_by_direction_mₑ": {"along b": 0.83, "along a": 1.2, "along c": 6.8}, "electron_density_of_states_mass_mₑ": 2.1, "effective_density_of_conduction_states_at_300_K_per_cm3": 7.5e+19, "conduction_bottom_at": "Γ", "distance_to_the_next_conduction_band_eV": 0.2, "hole_mass_mₑ": 1.3, "hole_masses_by_direction_mₑ": {"along c": 1.1, "along a": 1.4, "along b": 1.5}, "hole_density_of_states_mass_mₑ": 2.2, "effective_density_of_valence_states_at_300_K_per_cm3": 8.2e+19, "valence_top_at": "zone-boundary point k = (0.5, 0, 0)", "distance_to_the_next_valence_band_eV": 0.19}, "structure": {"cell": {"a": 5.69, "b": 5.697, "c": 8.928}, "sites": [["B", "1a", 0, 0, 0], ["B", "1f", 0.5, 0, 0.5], ["P", "1b", 0.5, 0, 0], ["P", "1h", 0.5, 0.5, 0.5], ["Se", "4u", 0.2293, 0.208, 0.8786], ["Se", "4u", 0.2939, 0.2319, 0.3766]], "relaxed_in": "r²SCAN+rVV10", "starting_structure": "a calculated one from the Open Quantum Materials Database"}, "ground_state": {"method": "r²SCAN+rVV10", "program": "dft", "energy_above_hull_meV_per_atom": 57, "magnetic_order": "none"}, "notes_on_the_results": {"notes": ["The valence band comes within 0.02 eV of its top at Γ too."]}, "run_times": {"this_property": ["r²SCAN+rVV10 single point with band energies, 6 runs (12 atoms, 36 k-points): from 10 s (bands at 45 k-points) to 28 s (bands at 320 k-points) on 16 vCPUs (AMD EPYC), summing to 1.9 min.", "BoltzTraP2, band interpolation and Boltzmann transport (12 atoms, 5 bands, 592 irreducible k-points): 17 s on 4 vCPUs (AMD EPYC).", "Together these used 32 vCPU-minutes."]}}